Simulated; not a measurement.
{"formula": "Li2CaNpBr8", "space_group": "P-1", "property": "magnetic ground state among collinear orders", "method": {"name": "r²SCAN+U (U = 1 eV on Np)", "program": "dft", "known_error": "Our tests don't give its error for the magnetic order of a compound of Np or Pu, and it can choose the wrong order, or give one to a crystal that really has none."}, "notes": ["The moments are spins alone, and a site's is that within a sphere whose radius is about 0.4 of its atom's shortest bond.", "A label such as Br2 counts that element's sites, in the structure's order.", "The values with spin–orbit coupling rest on a further run, with no atom moved and the spins started along c. All the others leave it out. A small change in an actinide's spin doesn't show that the coupling matters little.", "The moments on neptunium are the spins alone, without the orbital moment, which opposes the spin and is usually as large or larger. The real moments on neptunium, and their order, may be quite different, or they may vanish."], "caution": "Some of these results are doubtful; see the notes after them.", "structure": {"cell": {"a": 6.917, "b": 7.023, "c": 8.564, "alpha": 73.19, "beta": 89.46, "gamma": 77.52}, "sites": [["Li", "2i", 0.4542, 0.3564, 0.1738], ["Ca", "1a", 0, 0, 0], ["Np", "1b", 0, 0, 0.5], ["Br", "2i", 0.108, 0.2478, 0.2014], ["Br", "2i", 0.1188, 0.2261, 0.6829], ["Br", "2i", 0.371, 0.7513, 0.5447], ["Br", "2i", 0.385, 0.7388, 0.0624]], "relaxed_in": "r²SCAN+U (U = 1 eV on Np)", "starting_structure": "a calculated one from the Alexandria database"}, "values": {"magnetic_order": "ferromagnetic", "kind_of_order_is_decided_in_this_method": false, "net_moment_μB_per_formula_unit": 3.0, "magnetisation_T": 0.09, "site_moments_μB": {"Np": 2.98, "Br2": -0.03, "Br3": -0.04}, "with_spin_orbit": {"sizes_of_spin_moments_μB": {"Np": 2.83}, "net_spin_moment_μB_per_formula_unit": 2.88}, "without_it_on_the_same_k_points": {"sizes_of_spin_moments_μB": {"Np": 2.98}, "net_spin_moment_μB_per_formula_unit": 3.0}, "list_of_orders": [{"order": "spins opposed in none of the Np–Np pairs at 6.92 Å, all at 7.02 Å and all at 8.56 Å", "energy_meV_per_magnetic_atom": -0.3}, {"order": "parallel spins", "energy_meV_per_magnetic_atom": 0}, {"order": "spins opposed in none of the Np–Np pairs at 6.92 Å, all at 7.02 Å and none at 8.56 Å", "energy_meV_per_magnetic_atom": 0.1}, {"order": "spins opposed in all of the Np–Np pairs at 6.92 Å, none at 7.02 Å and all at 8.56 Å", "energy_meV_per_magnetic_atom": 0.1}]}, "ground_state": {"method": "r²SCAN+U", "program": "dft", "energy_above_hull_meV_per_atom": 35}, "notes_on_the_results": {"notes": ["By their coarse meshes of k-points, the list's energies can be several meV off.", "The lowest orders that were compared lie within 1 meV per magnetic atom of each other, so in this method the crystal would order only below about 10 K, if at all, unless other pairs of spins couple more strongly.", "The magnetic order is undecided, since the lowest states are too close to rank with confidence. One of them has opposed spins and no net moment, and the values are for another.", "No state is clearly lower than this one, of those found from nine collinear starts. The list's distances and energies, per Np, are from rougher runs with fewer k-points, on the structure relaxed from parallel spins. With the full k-points, and relaxed only where that promised a gain, the best other state lies 0.1 meV per Np lower. That is so slight that parallel spins are shown by convention. The list leaves out further states, from +0.2 up.", "The electrons with a U may settle in several states, and this is the lowest that a search found in this cell."]}}